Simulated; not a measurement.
{"formula": "YUF6", "space_group": "Fm-3m", "property": "orbital make-up of the electronic states", "method": {"name": "r²SCAN+U (U = 1 eV on uranium), with Löwdin's projections of the states", "program": "dft", "known_error": "We haven't tested it with a U on an f shell, and without a U another choice of orbitals often changes a share by 10 to 60% of itself, and typically moves a centre by 0.1 eV, or by 0.3 for an early metal's d and 0.7 for a metal's p."}, "notes": ["The DFT code projects the states on free atoms' orbitals, made orthogonal by Löwdin's method, and our own script averages over energy, so counts and shares are approximate.", "A shell's centre is the mean energy of the middle 80% of its filled states, over all its element's atoms, and its marks are the means around their 10% and 90% points. Its count includes its share of the bonds, so a formally empty shell has one too.", "What a shell has below the lowest energy that is counted, as in the 2s bands of N, O and F, is left out, so its count can be short.", "Energies are from the valence-band top, and states are counted down to −12 eV. A shell may have gaps between its marks, so its centre is a mean and needn't be a level. Weight in a distant band can pull a mark far out, and the centre too.", "The U lowers the filled states of the shell that it acts on and raises the empty ones, so these figures depend on its size.", "In reality the 5f states of U are much changed by spin–orbit coupling and by correlation, which are left out, so their figures are only a rough guide.", "The shares of the highest filled and the lowest empty state are means over any states that are degenerate with them. Those within 0.3 eV can differ, since a flatter band nearby can outweigh that state.", "The d shells of Y and U are wide enough to take in part of the neighbours' states, so their weight in the filled states can be too high.", "The remaining notes are on the crystal's structure and ground state.", "The ground state's moments on uranium are the spins alone, without the orbital moments that spin–orbit coupling brings. The real moments on uranium, and their order, may be quite different, or they may vanish.", "In our tests on UO₂, CeO₂ and CeF₃, the gap in r²SCAN+U was about 1 to 3 eV too narrow (against the measured gaps in Chen and Kaltsoyannis, J. Phys. Chem. C 126, 11426, 2022; Lukens et al., Chemical Science, 2023; and Itoh et al., Journal of Luminescence, 2009).", "With spin–orbit coupling a gap in r²SCAN+U is usually too narrow, so it needn't be nearer the real one than the gap without.", "r²SCAN+U can choose the wrong magnetic order, or give one to a crystal that really has none."], "caution": "Some of these results are doubtful; see the notes after them.", "values": {"filled_shells": {"Y 4d": {"electrons_per_atom": 0.9, "centre_eV": -7.38, "lower_mark_eV": -8.2, "upper_mark_eV": -6.8}, "U 6d": {"electrons_per_atom": 0.8, "centre_eV": -7.32, "lower_mark_eV": -8.2, "upper_mark_eV": -6.7}, "U 5f": {"electrons_per_atom": 3.2, "centre_eV": -0.02, "lower_mark_eV": -3.2, "upper_mark_eV": 0.0}, "F 2p": {"electrons_per_atom": 5.5, "centre_eV": -6.79, "lower_mark_eV": -7.8, "upper_mark_eV": -6.2}}, "shares_within_0.3_eV_of_the_valence_band_top_percent": {"U 5f": 97, "F 2p": 2}, "shares_within_0.3_eV_of_the_conduction_band_bottom_percent": {"F 2p": 1, "the rest": 99}, "shares_of_the_highest_filled_state_percent": {"U 5f": 97, "F 2p": 3}, "shares_of_the_lowest_empty_state_percent": {"the rest": 100}, "other_spins_edge_below_the_valence_band_top_eV": 6.08, "other_spins_edge_above_the_conduction_band_bottom_eV": 0.12, "top_and_bottom_have_opposite_spins": false}, "structure": {"cell": {"a": 9.022}, "sites": [["Y", "4a", 0, 0, 0], ["U", "4b", 0.5, 0.5, 0.5], ["F", "24e", 0.2413, 0, 0]], "relaxed_in": "r²SCAN+U (U = 1 eV on uranium)", "starting_structure": "a calculated one from the Alexandria database"}, "ground_state": {"method": "r²SCAN+U", "program": "dft", "energy_above_hull_meV_per_atom": 154, "magnetic_order": "ferromagnetic", "kind_of_order_is_decided_in_this_method": false}, "notes_on_the_results": {"notes": ["The rest of the states lies in shells that aren't named, such as most elements' outer s, or in no orbital, as between the atoms. At the conduction-band bottom it is so large that the named shells are a poor description. Most metals' empty p shells aren't projected on, so their neighbours' counts and shares take in part of that weight.", "The remaining notes are on the crystal's structure and ground state.", "The magnetic order is undecided, since the lowest states are too close to rank with confidence.", "The gap depends on the order: in r²SCAN+U and on the same k-points, another state, with opposed spins and no net moment, has a gap that is 0.06 eV wider.", "The electrons with a U may settle in several states, and this is the lowest that a search found in this cell."]}, "run_times": {"this_property": ["r²SCAN+U single point with density of states (8 atoms, 5×5×5 k-mesh, 11×11×11 k-mesh for the density of states, spin-polarised): 10 s on 16 vCPUs (Intel Xeon)."]}}